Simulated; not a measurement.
{"formula": "Ni8Sn2Sb", "space_group": "Immm", "property": "Mössbauer parameters", "of": {"nucleus": "121Sb"}, "method": {"name": "r²SCAN", "program": "dft", "known_error": "In our tests its isomer shifts missed 16 measured ones by 0.5 mm/s on average, and its quadrupole couplings missed 83 measured ones of various elements, three of them Sb's, by 10% in the median."}, "notes": ["The parameters are for atoms at rest. Velocities are for the γ ray of 37.13 keV. The coupling is eQVzz, for the ground level's tabulated quadrupole moment Q of −543 mb (Stone, IAEA, INDC(NDS)-0833, 2021).", "The isomer shift is against InSb, from the density at the nucleus by a straight line that is fitted to the measured shifts of 16 sites. In our tests that line put InSb itself at +0.47 mm/s, and not at zero. How well it ranks similar crystals hasn't been tested.", "Spin–orbit coupling is left out, which can move the gradients at and beside Sn and Sb. In our tests it moved some heavy elements' by next to nothing, and Bi's in Bi₂Se₃ by over half."], "values": {"sites": {"Sb": {"isomer_shift_mm_per_s": 3.52, "quadrupole_coupling_mm_per_s": 2.57, "Vzz_1e21_V_per_m2": -5.87, "asymmetry": 0.35, "Vzz_axis": "along b"}}}, "structure": {"cell": {"a": 3.678, "b": 7.3, "c": 10.965}, "sites": [["Ni", "4g", 0, 0.2368, 0], ["Ni", "4i", 0, 0, 0.1756], ["Ni", "8l", 0, 0.2553, 0.3304], ["Sn", "4j", 0.5, 0, 0.3495], ["Sb", "2b", 0, 0.5, 0.5]], "relaxed_in": "r²SCAN", "starting_structure": "a calculated one from the Alexandria database"}, "ground_state": {"method": "r²SCAN", "program": "dft", "energy_above_hull_meV_per_atom": 55, "magnetic_order": "none"}, "notes_on_the_results": {"notes": ["By Löwdin's projections, Sb's valence shell holds 1.57 s and 3.69 p electrons, of which the p orbital along the axis of Vzz holds 1.27 electrons, and the two across it 1.21 each on average. These counts move charge from anions to cations, so they compare only between sites with like neighbours, and to about 0.03 electron. In our tests an imbalance of under 0.2 electron followed the gradient poorly. In a few test crystals an s electron was worth about −19 mm/s of shift, and a p electron +1."]}, "run_times": {"this_property": ["r²SCAN single point with electric field gradients (11 atoms, 1,296 k-points): 12 s on 16 vCPUs (AMD EPYC).", "r²SCAN single point with electric field gradients (11 atoms, 675 k-points): 47 s on 4 vCPUs (Intel Xeon).", "r²SCAN single point (11 atoms, 675 k-points): 76 s on 4 vCPUs (Intel Xeon).", "Together these used 11 vCPU-minutes."]}}